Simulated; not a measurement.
{"material": "amorphous Si₀.₉Al₀.₁O₁.₉₅ on monolayer WS₂", "family": "amorphous insulators on monolayer channels", "design": {"channel": "WS2", "host": "Si", "guest": "Al", "share": 0.1, "nitrogen": 0}, "what": "one periodic stack of amorphous Si₀.₉Al₀.₁O₁.₉₅ and monolayer WS₂, with two interfaces", "formula": "Al4W12H8O88S24Si39", "method": "A stack is periodic, with one perfect trigonal prismatic sheet of 12 formula units between the two faces of a film of the insulator. The film was melted and quenched alone by the learned potential PET-MAD, with every mass set to 25 u, and four hydrogens on each face, which extra anions balance (two H₂O in an oxide). Restraints kept it within 21 Å, the anions apart, and each hydrogen on an anion near its face. That potential, with D3's dispersion, laid the sheet on the film and set the stack's height. Then r²SCAN+rVV10 relaxed its atoms for up to about eight steps at Γ, and r²SCAN at one other k-point lined up the sheet and the film's middle by the potentials at their atoms. The insulator's edges are medians over 6 cells of the glass alone, which PET-MAD quenched and r²SCAN relaxed. They are from PBE0 with 1/ε∞ of exact exchange, in one snapshot of PET-MAD's zero-point and 300 K vibrations. The sheet is cut from the 2H crystal, as r²SCAN+rVV10 relaxes that. Its edges are the free sheet's in HSE06, each moved as spin–orbit coupling moves r²SCAN's. The code is our DFT code, but for the crystal, the spin–orbit shifts and the glass's ε∞, which are VASP's.", "check_against_measurements": {"summary": "This method failed its check, against 20 barriers for holes by photoemission on MoS₂ and WS₂ of one or more layers. A change of insulator was 1.31 eV off (root mean square), where 0.5 was allowed and predicting no change gives 1.28. The values were 1.0 eV off, and the worst, one each of TiO₂ and ZnO, 2.5 eV. Three changes of channel on silica were 0.95 eV off, against 0.57. Six conduction edges by internal photoemission were from 0.4 eV too low to 1.4 eV too high. These figures are from before hydrogen was tethered to the anions in the melt. The channel's gap, which the barrier for electrons subtracts, is unchecked, as are the density, the permittivity and the bonds.", "properties": {}}, "caveats": ["The barriers rest on the dipoles of the film's faces, which the potential and the assumed amount of hydrogen set, and the standard errors leave that out. The potential feels no long-range field, and nothing keeps a film unpolarised. So a stack's barriers are for the film's middle, between faces whose own can differ by 2 eV. An insulator that is grown on a sheet may meet it quite differently, and its screening of the sheet's gap isn't included.", "A stack has a gap if r²SCAN gives it over 0.3 eV at its one k-point. The others are averaged in, and the mean is unsound if they are the majority.", "By our own rule, a cell is partly crystallised if its cations' strongest Bragg peak is over half a perfect crystal's. Glassy ones have 0.15 to 0.4 of it, and some lie between.", "The hybrid's gaps of these glasses can miss those of real films by about 2 eV either way. Silica's is 9.9 eV against a measured 8.9 (Afanas'ev and Stesmans, 2000).", "The quick quench leaves defects in some films, such as molecules of water, or silicon with under four anions."], "against_photoemission": "This very pair wasn't compared. In the check's SiO₂ on monolayer WS₂, the barrier for holes is 0.97 eV above one group's measured value. In the check's SiO₂ on multilayer WS₂, the insulator's conduction edge over the channel's valence edge is 0.59 eV above one group's measured value, and the barrier for holes is 0.85 eV above one group's measured value. This design may miss by another amount.", "this_stack": {"electron_barrier_ev": 2.217, "hole_barrier_ev": 5.015, "r2scan_gap_at_one_k_point_ev": 2.472}, "mean_of_all_stacks": {"electron_barrier_ev": 2.832, "hole_barrier_ev": 4.398, "percent_with_a_gap": 87.5}, "partly_crystallised": false, "strongest_bragg_peak_of_the_cations": 0.2, "closest_pair_across_without_hydrogen": {"atoms": "S–O", "angstrom": 2.94}, "hydrogens_on_no_anion": 0, "oxygens_with_two_or_more_hydrogens": 1, "silicons_with_under_four_anions": 0, "quench_ps": 13.8, "structure_from_learned_potential": {"lattice_angstrom": [[10.97, 0.0, 0.0], [-5.485, 9.5, 0.0], [0.0, 0.0, 28.047]], "sites_fractional": [["W", 0.1708, 0.6827, 0.0558], ["S", 0.8368, 0.3473, 0.0008], ["S", 0.8384, 0.3504, 0.1119], ["W", 0.3373, 0.0159, 0.0567], ["S", 0.0038, 0.6825, 0.9999], ["S", 0.0046, 0.6845, 0.1104], ["W", 0.1706, 0.1819, 0.057], ["S", 0.8355, 0.8491, 0.0011], ["S", 0.8383, 0.849, 0.1123], ["W", 0.337, 0.516, 0.0569], ["S", 0.004, 0.1818, 0.0019], ["S", 0.0041, 0.1831, 0.1125], ["W", 0.5032, 0.8485, 0.0575], ["S", 0.1708, 0.5149, 0.0006], ["S", 0.1696, 0.5168, 0.1117], ["W", 0.5041, 0.349, 0.0568], ["S", 0.1712, 0.0167, 0.0008], ["S", 0.1697, 0.0147, 0.1122], ["W", 0.67, 0.682, 0.0569], ["S", 0.3368, 0.3488, 0.0013], ["S", 0.3369, 0.3493, 0.1125], ["W", 0.8365, 0.0152, 0.0571], ["S", 0.5036, 0.6826, 0.0014], ["S", 0.503, 0.6813, 0.113], ["W", 0.6702, 0.1821, 0.0571], ["S", 0.3385, 0.8497, 0.0009], ["S", 0.3356, 0.8483, 0.1123], ["W", 0.8373, 0.5156, 0.0559], ["S", 0.5044, 0.1824, 0.0011], ["S", 0.5039, 0.1826, 0.1125], ["W", 0.0039, 0.8498, 0.0557], ["S", 0.6702, 0.5157, 0.0007], ["S", 0.672, 0.5157, 0.1122], ["W", 0.0041, 0.3491, 0.0565], ["S", 0.6688, 0.0143, 0.0023], ["S", 0.6708, 0.0165, 0.1131], ["O", 0.9639, 0.5683, 0.2034], ["O", 0.2136, 0.8757, 0.3079], ["O", 0.9255, 0.0355, 0.6191], ["Si", 0.4114, 0.0317, 0.782], ["O", 0.5495, 0.9462, 0.4683], ["Si", 0.282, 0.751, 0.7601], ["O", 0.2931, 0.2383, 0.4418], ["O", 0.9961, 0.0121, 0.9099], ["O", 0.9673, 0.2376, 0.56], ["Si", 0.8377, 0.2273, 0.3121], ["O", 0.8168, 0.8729, 0.2927], ["Si", 0.2963, 0.9763, 0.5499], ["O", 0.5395, 0.7814, 0.5414], ["O", 0.9989, 0.8775, 0.3518], ["O", 0.3025, 0.8702, 0.7984], ["O", 0.6168, 0.3206, 0.3781], ["O", 0.8389, 0.8625, 0.6933], ["O", 0.0941, 0.4871, 0.7034], ["O", 0.1539, 0.3101, 0.6278], ["Si", 0.7979, 0.4218, 0.742], ["O", 0.707, 0.4768, 0.8659], ["Si", 0.5801, 0.1834, 0.5802], ["O", 0.0578, 0.6628, 0.6267], ["O", 0.3578, 0.0418, 0.7277], ["Si", 0.1677, 0.5868, 0.4673], ["O", 0.7581, 0.8763, 0.8637], ["O", 0.1953, 0.1685, 0.8056], ["O", 0.8558, 0.3327, 0.3555], ["O", 0.1783, 0.4499, 0.3226], ["O", 0.3795, 0.4823, 0.3687], ["O", 0.4106, 0.088, 0.5875], ["Si", 0.5478, 0.9939, 0.3104], ["O", 0.6695, 0.7891, 0.6191], ["O", 0.7227, 0.2831, 0.707], ["O", 0.2809, 0.2978, 0.29], ["Si", 0.5969, 0.1114, 0.4702], ["O", 0.6753, 0.0213, 0.6989], ["O", 0.4905, 0.3407, 0.5083], ["Si", 0.7363, 0.1734, 0.6719], ["O", 0.0955, 0.6213, 0.2837], ["Si", 0.3372, 0.2252, 0.8361], ["O", 0.883, 0.5612, 0.7102], ["Si", 0.73, 0.8039, 0.8116], ["O", 0.6774, 0.1438, 0.2909], ["Si", 0.0812, 0.3289, 0.5185], ["O", 0.1936, 0.8257, 0.2184], ["O", 0.6795, 0.4305, 0.7747], ["Si", 0.7612, 0.3384, 0.3986], ["O", 0.6021, 0.5769, 0.5595], ["O", 0.6668, 0.876, 0.7771], ["O", 0.862, 0.1047, 0.3345], ["O", 0.4667, 0.1393, 0.4463], ["O", 0.9022, 0.7431, 0.4311], ["O", 0.8508, 0.4833, 0.4278], ["Al", 0.1026, 0.4588, 0.2684], ["Si", 0.1677, 0.7264, 0.3331], ["O", 0.7836, 0.8792, 0.3875], ["O", 0.603, 0.8873, 0.3253], ["Si", 0.1286, 0.1861, 0.4294], ["O", 0.2773, 0.071, 0.5099], ["O", 0.064, 0.2423, 0.47], ["O", 0.0868, 0.9282, 0.7362], ["Si", 0.0469, 0.695, 0.2396], ["O", 0.0408, 0.6697, 0.37], ["O", 0.6339, 0.351, 0.5833], ["O", 0.4827, 0.0257, 0.3562], ["Si", 0.5889, 0.9373, 0.7458], ["O", 0.206, 0.4993, 0.219], ["Si", 0.9863, 0.2044, 0.6156], ["O", 0.8152, 0.108, 0.9126], ["Si", 0.5346, 0.4078, 0.5619], ["Si", 0.0612, 0.184, 0.7911], ["O", 0.936, 0.314, 0.2684], ["O", 0.4451, 0.927, 0.2638], ["O", 0.096, 0.6851, 0.4615], ["O", 0.8977, 0.2373, 0.6545], ["O", 0.3429, 0.0984, 0.2548], ["Si", 0.2068, 0.9268, 0.7058], ["O", 0.3159, 0.1441, 0.3477], ["Si", 0.2919, 0.4061, 0.595], ["Si", 0.9717, 0.6451, 0.423], ["O", 0.4111, 0.1349, 0.8215], ["Si", 0.2518, 0.3561, 0.3396], ["O", 0.6497, 0.1419, 0.6225], ["O", 0.7278, 0.2097, 0.4368], ["O", 0.4329, 0.8003, 0.7351], ["O", 0.7144, 0.3447, 0.2142], ["O", 0.1649, 0.5108, 0.4188], ["O", 0.1863, 0.7651, 0.7153], ["Si", 0.8334, 0.8717, 0.6356], ["O", 0.981, 0.0893, 0.745], ["O", 0.3994, 0.3457, 0.5973], ["O", 0.3349, 0.6809, 0.4795], ["O", 0.2376, 0.3823, 0.5401], ["O", 0.6169, 0.1567, 0.5258], ["O", 0.1185, 0.3444, 0.7779], ["Si", 0.9406, 0.9267, 0.7386], ["O", 0.0752, 0.4699, 0.5073], ["Si", 0.9274, 0.8799, 0.4018], ["O", 0.3039, 0.7253, 0.3509], ["Si", 0.5499, 0.6815, 0.5819], ["Si", 0.3814, 0.2042, 0.4788], ["O", 0.5659, 0.0493, 0.7774], ["O", 0.3624, 0.8814, 0.5339], ["O", 0.9135, 0.4069, 0.7757], ["Si", 0.8818, 0.0328, 0.8802], ["O", 0.2862, 0.1993, 0.8917], ["O", 0.9537, 0.7546, 0.2636], ["O", 0.1931, 0.602, 0.785], ["Al", 0.4621, 0.161, 0.377], ["Si", 0.9689, 0.8846, 0.2959], ["O", 0.1344, 0.2384, 0.3752], ["O", 0.1741, 0.9314, 0.6509], ["O", 0.9095, 0.7903, 0.6142], ["O", 0.8764, 0.8386, 0.787], ["O", 0.3926, 0.5767, 0.6052], ["Si", 0.0746, 0.4547, 0.7595], ["Si", 0.7641, 0.9347, 0.3358], ["O", 0.0952, 0.0359, 0.2792], ["Si", 0.6226, 0.4833, 0.8191], ["Si", 0.2584, 0.1396, 0.2945], ["Al", 0.0409, 0.6015, 0.6833], ["O", 0.1366, 0.8704, 0.5638], ["Si", 0.4488, 0.8215, 0.506], ["Si", 0.0639, 0.807, 0.6138], ["O", 0.9506, 0.1341, 0.8343], ["O", 0.6353, 0.6363, 0.8138], ["O", 0.0332, 0.0174, 0.4318], ["Al", 0.2835, 0.5706, 0.3729], ["O", 0.4531, 0.3855, 0.8256], ["Si", 0.3042, 0.9347, 0.258], ["H", 0.6319, 0.3277, 0.2317], ["H", 0.7432, 0.2836, 0.2293], ["H", 0.8649, 0.4931, 0.2092], ["H", 0.278, 0.4744, 0.2169], ["H", 0.0955, 0.0806, 0.9064], ["H", 0.3524, 0.2454, 0.9172], ["H", 0.7026, 0.5242, 0.8942], ["H", 0.7762, 0.1564, 0.8955]]}, "structure_after_r2scan": {"lattice_angstrom": [[10.97, 0.0, 0.0], [-5.485, 9.5, 0.0], [0.0, 0.0, 28.047]], "sites_fractional": [["W", 0.158, 0.7506, 0.0601], ["S", 0.8246, 0.4169, 0.0039], ["S", 0.8239, 0.4157, 0.1151], ["W", 0.3247, 0.0839, 0.0603], ["S", 0.9913, 0.7511, 0.0042], ["S", 0.9913, 0.7505, 0.1161], ["W", 0.1577, 0.2503, 0.0606], ["S", 0.8238, 0.9163, 0.0051], ["S", 0.8244, 0.9171, 0.1166], ["W", 0.3246, 0.5841, 0.0602], ["S", 0.9914, 0.2495, 0.0044], ["S", 0.9913, 0.2512, 0.1164], ["W", 0.4914, 0.917, 0.0603], ["S", 0.1583, 0.5842, 0.004], ["S", 0.1582, 0.5841, 0.1158], ["W", 0.4912, 0.417, 0.0602], ["S", 0.1578, 0.0838, 0.0048], ["S", 0.1581, 0.0836, 0.1166], ["W", 0.6575, 0.7501, 0.0607], ["S", 0.3241, 0.4167, 0.0044], ["S", 0.3248, 0.4174, 0.1162], ["W", 0.8244, 0.0838, 0.0605], ["S", 0.4919, 0.7506, 0.0044], ["S", 0.4907, 0.7502, 0.1165], ["W", 0.6573, 0.25, 0.0599], ["S", 0.325, 0.9173, 0.0042], ["S", 0.3251, 0.9177, 0.1159], ["W", 0.8248, 0.5837, 0.0601], ["S", 0.4904, 0.2503, 0.004], ["S", 0.4914, 0.2504, 0.1162], ["W", 0.991, 0.917, 0.0605], ["S", 0.6578, 0.5839, 0.0043], ["S", 0.6582, 0.583, 0.1163], ["W", 0.9918, 0.4172, 0.0599], ["S", 0.6577, 0.0833, 0.0046], ["S", 0.6576, 0.0842, 0.1164], ["O", 0.9713, 0.5554, 0.2034], ["O", 0.2262, 0.8634, 0.3081], ["O", 0.9368, 0.0193, 0.6148], ["Si", 0.4114, 0.0123, 0.7826], ["O", 0.5566, 0.9309, 0.4665], ["Si", 0.2765, 0.7311, 0.7616], ["O", 0.294, 0.2183, 0.4429], ["O", 0.9963, 0.9891, 0.9076], ["O", 0.9731, 0.2277, 0.5601], ["Si", 0.8505, 0.214, 0.3096], ["O", 0.8264, 0.8576, 0.2915], ["Si", 0.3047, 0.9538, 0.5485], ["O", 0.5481, 0.7583, 0.5369], ["O", 0.0099, 0.8692, 0.352], ["O", 0.2997, 0.8518, 0.7994], ["O", 0.6266, 0.3066, 0.3762], ["O", 0.8432, 0.8514, 0.6899], ["O", 0.095, 0.468, 0.7042], ["O", 0.1597, 0.2947, 0.6273], ["Si", 0.7941, 0.3983, 0.7396], ["O", 0.6748, 0.4324, 0.8632], ["Si", 0.5865, 0.1641, 0.5785], ["O", 0.0635, 0.6413, 0.6263], ["O", 0.361, 0.0208, 0.7275], ["Si", 0.1725, 0.5721, 0.4658], ["O", 0.7618, 0.8472, 0.8609], ["O", 0.1815, 0.14, 0.8075], ["O", 0.8652, 0.3178, 0.3532], ["O", 0.1873, 0.4364, 0.3232], ["O", 0.3844, 0.4654, 0.3707], ["O", 0.4166, 0.0702, 0.5855], ["Si", 0.56, 0.9823, 0.3076], ["O", 0.6798, 0.7731, 0.6149], ["O", 0.7218, 0.2598, 0.7043], ["O", 0.2905, 0.2834, 0.2913], ["Si", 0.605, 0.0965, 0.4681], ["O", 0.6676, 0.9966, 0.6981], ["O", 0.4925, 0.3162, 0.5084], ["Si", 0.7364, 0.1485, 0.6707], ["O", 0.1092, 0.6092, 0.2831], ["Si", 0.3312, 0.2064, 0.8338], ["O", 0.8808, 0.538, 0.708], ["Si", 0.7319, 0.7792, 0.8084], ["O", 0.6902, 0.1317, 0.2878], ["Si", 0.0873, 0.3165, 0.5183], ["O", 0.2017, 0.8133, 0.2185], ["O", 0.6726, 0.4041, 0.7709], ["Si", 0.771, 0.3236, 0.3963], ["O", 0.6082, 0.5552, 0.5578], ["O", 0.6664, 0.8524, 0.7752], ["O", 0.8702, 0.0892, 0.3331], ["O", 0.4757, 0.125, 0.4442], ["O", 0.9066, 0.7266, 0.4296], ["O", 0.8599, 0.4678, 0.4259], ["Al", 0.118, 0.448, 0.2676], ["Si", 0.1781, 0.7128, 0.3326], ["O", 0.7874, 0.8617, 0.3858], ["O", 0.612, 0.8732, 0.3221], ["Si", 0.131, 0.1699, 0.4296], ["O", 0.2849, 0.0431, 0.5067], ["O", 0.0678, 0.2286, 0.4701], ["O", 0.0927, 0.9265, 0.7317], ["Si", 0.0565, 0.6813, 0.2394], ["O", 0.048, 0.6572, 0.3683], ["O", 0.6393, 0.3311, 0.583], ["O", 0.4974, 0.0147, 0.3539], ["Si", 0.5852, 0.9144, 0.746], ["O", 0.2336, 0.5032, 0.2219], ["Si", 0.9922, 0.1875, 0.6147], ["O", 0.796, 0.0609, 0.9145], ["Si", 0.5388, 0.3862, 0.5613], ["Si", 0.0515, 0.1625, 0.793], ["O", 0.954, 0.3004, 0.2672], ["O", 0.4548, 0.9141, 0.2618], ["O", 0.1023, 0.6716, 0.46], ["O", 0.8994, 0.2096, 0.6551], ["O", 0.3535, 0.086, 0.2554], ["Si", 0.2097, 0.9099, 0.705], ["O", 0.3229, 0.1267, 0.3483], ["Si", 0.2984, 0.3896, 0.5944], ["Si", 0.9783, 0.6307, 0.4211], ["O", 0.4078, 0.1169, 0.8206], ["Si", 0.2589, 0.3413, 0.3403], ["O", 0.656, 0.119, 0.6198], ["O", 0.7364, 0.1945, 0.4349], ["O", 0.4271, 0.7782, 0.7365], ["O", 0.712, 0.3528, 0.224], ["O", 0.1645, 0.4916, 0.4179], ["O", 0.1803, 0.7459, 0.717], ["Si", 0.8428, 0.8563, 0.6322], ["O", 0.9712, 0.0707, 0.7463], ["O", 0.4036, 0.3265, 0.5968], ["O", 0.341, 0.667, 0.4759], ["O", 0.2432, 0.366, 0.5397], ["O", 0.6238, 0.1403, 0.5238], ["O", 0.1139, 0.3243, 0.7801], ["Si", 0.9414, 0.9131, 0.7361], ["O", 0.0844, 0.4594, 0.5075], ["Si", 0.9319, 0.865, 0.4011], ["O", 0.3122, 0.7115, 0.3527], ["Si", 0.5583, 0.6626, 0.579], ["Si", 0.3855, 0.1822, 0.4775], ["O", 0.5649, 0.0264, 0.7788], ["O", 0.3749, 0.8605, 0.5351], ["O", 0.9079, 0.384, 0.7742], ["Si", 0.8756, 0.0043, 0.8803], ["O", 0.2958, 0.1966, 0.8904], ["O", 0.9643, 0.7387, 0.2654], ["O", 0.1855, 0.5821, 0.7862], ["Al", 0.4729, 0.1468, 0.3751], ["Si", 0.9789, 0.871, 0.2958], ["O", 0.1399, 0.2218, 0.3753], ["O", 0.1846, 0.9103, 0.6492], ["O", 0.9198, 0.7736, 0.613], ["O", 0.8768, 0.814, 0.7823], ["O", 0.402, 0.5606, 0.6035], ["Si", 0.0709, 0.4339, 0.7603], ["Si", 0.772, 0.9195, 0.3338], ["O", 0.1048, 0.0218, 0.2785], ["Si", 0.6094, 0.4543, 0.8141], ["Si", 0.2674, 0.1252, 0.2948], ["Al", 0.0418, 0.5815, 0.6834], ["O", 0.1451, 0.8473, 0.5623], ["Si", 0.4576, 0.8035, 0.5034], ["Si", 0.0725, 0.7862, 0.6126], ["O", 0.9393, 0.1137, 0.8358], ["O", 0.6352, 0.6121, 0.8099], ["O", 0.0323, 0.0014, 0.4326], ["Al", 0.2891, 0.5547, 0.3735], ["O", 0.4386, 0.362, 0.8145], ["Si", 0.3135, 0.9219, 0.2575], ["H", 0.6381, 0.3679, 0.2357], ["H", 0.6995, 0.2692, 0.2402], ["H", 0.8733, 0.4813, 0.211], ["H", 0.2419, 0.4436, 0.1985], ["H", 0.093, 0.0651, 0.9079], ["H", 0.3694, 0.2247, 0.9138], ["H", 0.6893, 0.4937, 0.8897], ["H", 0.7542, 0.1099, 0.8996]]}, "definitions": "The barrier for holes is the channel's valence edge less the insulator's, and that for electrons is the insulator's conduction edge less the channel's. By our own rule, the glass's valence edge passes over one filled level for every 20 anions, which in oxides usually puts it 0.2 to 0.7 eV under the highest, and with nitrogen can put it further. Its conduction edge passes over up to as many empty levels that are spread over fewer than ten atoms.", "run_times": ["r²SCAN and HSE06 on the channel in our DFT code, 2 runs (3 to 12 atoms): 22 to 28 s each on 16 vCPUs (AMD EPYC, Intel Xeon).", "melt, quench and vibrations of the glass with PET-MAD, 6 runs (118 atoms): 2,426 to 2,746 s each on 4 vCPUs (AMD EPYC).", "r²SCAN relaxation of the glass in our DFT code, 6 runs (118 atoms): 82 to 181 s each on 16 vCPUs (AMD EPYC, Intel Xeon).", "levels of the glass in our DFT code, once with HSE06 and twice with dielectric-dependent PBE0, 6 runs (118 atoms): 219 to 574 s each on 16 vCPUs (AMD EPYC, Intel Xeon).", "melt and quench of the film with PET-MAD, 16 runs (139 atoms): 1,039 to 2,662 s each on 4 vCPUs (AMD EPYC, Intel Xeon).", "relaxation of the sheet on the film with PET-MAD and D3, 16 runs (175 atoms): 372 to 1,192 s each on 4 vCPUs (AMD EPYC).", "r²SCAN+rVV10 relaxation of the stack in our DFT code, 16 runs (175 atoms): 63 to 124 s each on 16 vCPUs (AMD EPYC, Intel Xeon)."]}